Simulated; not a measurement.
{"formula": "RhSbSe", "space_group": "P2_13", "property": "point defect", "of": {"defect": "O on Se's site"}, "method": {"name": "HSE06 supercell at one k-point, with the atoms held where r²SCAN left them after a search in PBEsol, and corrected for its size", "program": "VASP 6.6.1, with our DFT code for the band gap and the permittivities, and pydefect 0.10.1 for the correction", "known_error": "This sort of defect wasn't checked systematically, but donors' levels deeper than 0.1 eV were 0.3 eV from measured ones on average, and anion vacancies' 0.5 eV."}, "notes": ["An electron that might trap itself beside it wasn't sought. Only the nearest neighbours are listed, so longer bonds may be left out."], "caution": "The crystal's structure or ground state is in some doubt; see the notes after the results.", "structure": {"cell": {"a": 6.224}, "sites": [["Rh", "4a", 0.2539, 0.2539, 0.2539], ["Sb", "4a", 0.6271, 0.6271, 0.6271], ["Se", "4a", 0.8713, 0.8713, 0.8713]], "relaxed_in": "r²SCAN", "starting_structure": "a calculated one from the Materials Project"}, "values": {"host_band_gap_eV": 1.19, "stable_charges": [0], "transition_levels": []}, "ground_state": {"method": "r²SCAN", "program": "our DFT code", "energy_above_hull_meV_per_atom": 0, "magnetic_order": "none"}, "notes_on_the_results": {"notes": ["Charges from +2 to −2 were calculated, in a supercell of 48 atoms whose images lie 10.8 Å apart. There, at one mean-value k-point, away from Γ, VASP relaxed 15 defect structures with PBEsol, and then, with r²SCAN, the best at each charge that the defect held. A relaxation stops, often at its first step in the second functional, once it is predicted to gain under 4 meV more in the first or 8 meV in the second, and that gain is counted. One that runs out of steps may have up to 50 meV left. The size correction (after Kumagai and Oba) uses a static permittivity of 25.", "VASP then ran HSE06 on one of the defect's structures and on the perfect cell, with the atoms held. Those are the states that were stable in r²SCAN or might become so, and the hybrid hasn't tested any other charge. The valence-band top is the perfect cell's highest level, moved by r²SCAN's step from its k-point to the true top, and the gap of 1.2 eV is HSE06's by our DFT code. These values leave out spin–orbit coupling, which narrows the ground state's gap by 0.05 eV.", "The defect is neutral at every Fermi level, with no level found in the gap. No positive state was found to be stable in the gap. No negative state was found to be stable in the gap.", "Counting from the valence-band top, the study from r²SCAN's energies, in the same gap, has no level in the gap.", "At a charge of 0, it has 1 Sb at 2.04 Å and 3 Rh at 2.56 to 2.66 Å, where Se had 3 Rh at 2.57 Å and 1 Sb at 2.63 Å, and lies 0.3 Å off the site.", "The remaining notes are on the crystal's structure and ground state.", "Without spin–orbit coupling, a narrow gap in r²SCAN of a compound of Sb, Te, Hg or Tl can be too wide as well as too narrow."]}, "run_times": {"this_property": ["Our DFT code, HSE06 single point with band energies (12 atoms, 54 k-points, bands at 5 k-points): 1.7 min on 16 vCPUs (AMD EPYC).", "Our DFT code, HSE06 single point (12 atoms, 54 k-points): 33 s on 16 vCPUs (AMD EPYC).", "Our DFT code, r²SCAN single point with band energies (12 atoms, 5×5×5 k-mesh, bands at 4 k-points): 10 s on 4 vCPUs (AMD EPYC).", "Our DFT code, r²SCAN DFPT Γ-point phonons, permittivity and Born charges with their ground state (12 atoms, 5×5×5 k-mesh, further k-points of its own for the field's response): 73 s on 16 vCPUs (AMD EPYC).", "pydefect, finite-size charge corrections, 12 runs: 2 s each on 4 vCPUs (Intel Xeon), summing to 24 s.", "Its runs, timed or not, include those on the perfect crystal, and the semilocal search for the defect's structures."]}}